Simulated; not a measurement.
{"formula": "CrPtZn2", "space_group": "Fm-3m", "property": "Bader charges", "method": {"name": "r²SCAN, with Bader's analysis of the density", "program": "our DFT code", "known_error": "In our tests on over 100 crystals, our DFT code's and VASP's mean charges of an element differed by 0.01 e in the median, and by about 0.3 e at most, in perchlorates, where our DFT code's match a calculation with all the electrons."}, "notes": ["A Bader charge is not an oxidation state: in a salt it's usually smaller, and in an alloy it also counts how the atoms share the space.", "Our own script averages the atoms' charges, and gives any maximum of the density on a bond between two like atoms of a non-metal or metalloid to those atoms.", "Electrons between the atoms, as in an electride, count as an atom's unless the density has a maximum there.", "The values leave out spin–orbit coupling.", "The remaining notes are on the crystal's structure and ground state.", "r²SCAN can give a metal moments that are too large, or that the real one lacks, and can choose the wrong order."], "caution": "The crystal's structure or ground state is in some doubt; see the notes after the results.", "values": {"mean_charges_e": {"Cr": 0.79, "Pt": -1.34, "Zn": 0.28}, "mean_basin_volumes_Å3": {"Cr": 11.5, "Pt": 21.3, "Zn": 11.9}}, "structure": {"cell": {"a": 6.093}, "sites": [["Cr", "4a", 0, 0, 0], ["Pt", "4b", 0.5, 0.5, 0.5], ["Zn", "8c", 0.25, 0.25, 0.25]], "relaxed_in": "r²SCAN", "starting_structure": "a calculated one from the Open Quantum Materials Database"}, "ground_state": {"method": "r²SCAN", "program": "our DFT code", "energy_above_hull_meV_per_atom": 0, "magnetic_order": "antiferromagnetic"}, "notes_on_the_results": {"notes": ["The remaining notes are on the crystal's structure and ground state.", "In its magnetic order, a distortion strains the crystal by up to 0.3%, which is averaged out in the structure that is given."]}, "run_times": {"this_property": ["Our DFT code, r²SCAN single point with Bader charges (8 atoms, 864 k-points, spin-polarised): 9 s on 16 vCPUs (AMD EPYC)."]}}